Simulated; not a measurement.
{"formula": "WSe2", "space_group": "P6_3/mmc", "property": "a dopant's or impurity's charge states, levels and formation energy", "of": {"defect": "Sr on W's site"}, "series": ["Guests on W's site in WSe2 (P6_3/mmc)", "Sr on W's site in different crystals"], "results": {"r²SCAN+rVV10": {"method": {"name": "r²SCAN+rVV10 supercell at one k-point, searched from several starting structures in PBEsol, corrected for its size, and set against HSE06's band edges, with the energies of the states that are stable or nearly so from a larger supercell of 114 atoms at four k-points", "program": "VASP 6.6.1 for the supercells and the alignment of the band edges, and our DFT code for the host's permittivities, gap in HSE06 and competing phases, with our own scripts for the search, the relaxations and the size correction", "known_error": "As it's run here, against 16 measured levels of s and p elements on a site (12 in Si or Ge), this method was 0.09 eV off on average, or 7% of the gap (34% at worst), where guessing mid-gap is 31% off. That passed our mark. It gave no value for 2 more. The tests of the method as it's run here weren't blind: the calculation, and our rules for which values count, were refined after results on those cases had been seen, though nothing was fitted to them. Formation energies were checked only for 8 interstitial 3d metals in Si, and were 0.43 eV (16%) from measured ones on average, and mostly too low.", "formation_energies": "They are VASP's, all raised by 0.01 eV, which is our DFT code's difference from it on single points at a charge of −1, each with its own elements. That is because VASP's PAW files here are lighter."}, "values": {"host_band_gap_in_HSE06_eV": 1.5, "stable_charges": [0, -1, -2, -3], "further_charges_may_be_stable": true, "transition_levels": [{"charges": "0/-1", "above_valence_band_eV": 0.28, "below_conduction_band_eV": 1.22}, {"charges": "-1/-2", "above_valence_band_eV": 0.95, "below_conduction_band_eV": 0.56}, {"charges": "-2/-3", "above_valence_band_eV": 1.24, "below_conduction_band_eV": 0.27}], "formation_energy_with_fermi_level_at_valence_band_top_eV": {"0": 5.6, "-1": 5.88, "-2": 6.83, "-3": 8.06, "-4": 9.78}, "formation_energy_with_fermi_level_in_mid_gap_eV": 5.13, "growth_for_these_energies": {"favours_the_defect": "most", "chemical_potentials_from_elements_at_0_K_eV": {"Sr": -4.74, "W": -1.83}, "in_equilibrium_with": ["elemental Se", "solid SrSe from the Materials Project"]}, "unpaired_electrons": {"0": null, "-1": null, "-2": 2, "-3": 1}, "capture_of_a_carrier": {"charge_before": -2, "captures": "hole", "zero_phonon_line_eV": 0.95, "relaxation_energy_eV": 0.02, "mean_phonon_energy_meV": null, "huang_rhys_factor": null, "classical_barrier_to_nonradiative_capture_eV": null, "emission_peak_if_radiative_eV": 0.92, "emission_width_at_300_K_eV": 0.08}}, "bader_charges": {"method": "Bader's partition of r²SCAN+rVV10's density in our DFT code, on VASP's structures and spins, in units of e. They are usually much smaller than formal charges.", "by_the_cell's_charge": {"0": {"guest": 1.28, "atom_that_it_replaces": 1.18, "nearest_neighbours": [{"element": "Se", "count": 6, "mean_charge": -0.67, "in_the_perfect_crystal": -0.59}]}, "−1": {"guest": 1.26, "atom_that_it_replaces": 1.18, "nearest_neighbours": [{"element": "W", "count": 2, "mean_charge": 1.17, "in_the_perfect_crystal": 1.17}, {"element": "Se", "count": 6, "mean_charge": -0.7, "in_the_perfect_crystal": -0.59}]}, "−2": {"guest": 1.24, "atom_that_it_replaces": 1.18, "nearest_neighbours": [{"element": "Se", "count": 6, "mean_charge": -0.73, "in_the_perfect_crystal": -0.59}]}, "−3": {"guest": 1.22, "atom_that_it_replaces": 1.18, "nearest_neighbours": [{"element": "W", "count": 2, "mean_charge": 1.09, "in_the_perfect_crystal": 1.17}, {"element": "Se", "count": 6, "mean_charge": -0.76, "in_the_perfect_crystal": -0.59}]}}}, "second_code": {"method": "Our DFT code repeated the stable states in r²SCAN+rVV10 as single points on VASP's structures and spins, with its own PAW files and its own energies of the elements. It then searched each for a lower electronic state, with the spin free and the atoms held. The structures, the band edges, any change in a larger supercell and any hydrogen-like estimate are taken from the first calculation, so those aren't checked.", "levels_above_valence_band": {"(0/−1)": {"VASP_eV": 0.28, "dft_eV": 0.27, "difference_as_percent_of_the_gap": -0.6}, "(−1/−2)": {"VASP_eV": 0.95, "dft_eV": 0.95, "difference_as_percent_of_the_gap": 0.4}, "(−2/−3)": {"VASP_eV": 1.24, "dft_eV": 1.25, "difference_as_percent_of_the_gap": 0.6}}, "formation_energy_from_the_elements_in_mid_gap": {"VASP_eV": 2.22, "dft_eV": 2.22, "difference_as_percent": 0.3}, "search_by_charge": {"0": "It found no state more than 0.05 eV lower.", "−1": "It found no state more than 0.05 eV lower.", "−2": "It found no state more than 0.05 eV lower.", "−3": "It found no state more than 0.05 eV lower."}}, "g0w0": {"method": "Our DFT code ran G₀W₀ from r²SCAN, without spin–orbit coupling, on the host's own cell, with a k-mesh of 5×5×2, and on the defect's closed shells, with the supercell's 54 sites and one k-point. A closed shell's quasiparticle gives the level with the atoms held, and our own code corrects that for the cell's size, taking its charge as a point. It also adds the change that treating the layers as dielectric slabs makes to r²SCAN+rVV10's level in that cell. VASP's energy of the relaxation that follows is added where an electron leaves, and subtracted where one arrives. A level that takes several electrons at once is the mean of its steps. These levels weren't converged in the cell's size or checked against measurements, and a d or f level can depend strongly on the functional from which G₀W₀ starts.", "host's_gap_eV": 1.48, "levels": {"(0/−1)": {"r²SCAN+rVV10's_level_as_percent_of_HSE06's_gap": 18, "G₀W₀'s_level_above_its_valence_band_eV": 0.25, "as_percent_of_its_gap": 17, "steps": [{"from_charge": 0, "to_charge": -1, "G₀W₀'s_level_with_the_atoms_held_eV": 0.48, "r²SCAN+rVV10's_relaxation_energy_eV": 0.08, "change_in_a_larger_supercell_eV": -0.15}]}}}}, "HSE06": {"method": {"name": "HSE06 supercell at one k-point, with the atoms relaxed from where r²SCAN+rVV10 left them after a search in PBEsol, and corrected for its size, with r²SCAN+rVV10's changes of energy in a larger supercell of 114 atoms at four k-points", "program": "Our DFT code, after the semilocal runs in VASP 6.6.1, with our own scripts for the search, the relaxations and the size correction", "known_error": "As it's run here, against 18 measured levels of s and p elements on a site (13 in Si or Ge), this method was 0.08 eV off on average, or 9% of the gap (36% at worst), and mostly too high, where guessing mid-gap is 32% off. That passed our mark. The tests of the method as it's run here weren't blind: the calculation, and our rules for which values count, were refined after results on those cases had been seen, though nothing was fitted to them."}, "values": {"host_band_gap_eV": 1.51, "stable_charges": [0, -1, -2, -3], "further_charges_may_be_stable": true, "transition_levels": [{"charges": "0/-1", "above_valence_band_eV": 0.19, "below_conduction_band_eV": 1.32}, {"charges": "-1/-2", "above_valence_band_eV": 0.91, "below_conduction_band_eV": 0.6}, {"charges": "-2/-3", "above_valence_band_eV": 1.19, "below_conduction_band_eV": 0.32}], "capture_of_a_carrier": {"charge_before": -2, "captures": "hole", "zero_phonon_line_eV": 0.91, "relaxation_energy_eV": 0.03, "mean_phonon_energy_meV": null, "huang_rhys_factor": null, "classical_barrier_to_nonradiative_capture_eV": null, "emission_peak_if_radiative_eV": 0.89, "emission_width_at_300_K_eV": 0.09}}}, "DD-RSH-CAM": {"method": {"name": "DD-RSH-CAM supercell at one k-point, with the atoms relaxed from where r²SCAN+rVV10 left them after a search in PBEsol, and corrected for its size, with r²SCAN+rVV10's changes of energy in a larger supercell of 114 atoms at four k-points", "program": "Our DFT code, after the semilocal runs in VASP 6.6.1, with our own scripts for the search, the relaxations and the size correction", "known_error": "As it's run here, against 16 measured levels of s and p elements on a site (13 in Si or Ge), this method was 0.10 eV off on average, or 10% of the gap (42% at worst), and mostly too high, where guessing mid-gap is 31% off. That passed our mark. It gave no value for 2 more. The tests of the method as it's run here weren't blind: the calculation, and our rules for which values count, were refined after results on those cases had been seen, though nothing was fitted to them."}, "values": {"host_band_gap_eV": 1.51, "stable_charges": [0, -1, -2, -3], "further_charges_may_be_stable": true, "transition_levels": [{"charges": "0/-1", "above_valence_band_eV": 0.22, "below_conduction_band_eV": 1.29}, {"charges": "-1/-2", "above_valence_band_eV": 0.92, "below_conduction_band_eV": 0.59}, {"charges": "-2/-3", "above_valence_band_eV": 1.22, "below_conduction_band_eV": 0.29}], "capture_of_a_carrier": {"charge_before": -2, "captures": "hole", "zero_phonon_line_eV": 0.92, "relaxation_energy_eV": 0.02, "mean_phonon_energy_meV": null, "huang_rhys_factor": null, "classical_barrier_to_nonradiative_capture_eV": null, "emission_peak_if_radiative_eV": 0.9, "emission_width_at_300_K_eV": 0.08}}}}, "agreement": "The functionals r²SCAN+rVV10, HSE06 and DD-RSH-CAM agree that this defect can turn negative (an acceptor level), and that it is stable at a charge of 0, −1, −2 and −3. A level counts here however deep it is, and needn't dope the crystal. Further charges may be stable in each. Of the levels that can be compared, (0/−1) differs most: r²SCAN+rVV10, HSE06 and DD-RSH-CAM put it 19%, 13% and 15% of the way up their gaps, and differ by 6% of the gap. These results aren't independent: the hybrids start from r²SCAN+rVV10's structures and spins, or from each other's, and try no other charge, and r²SCAN+rVV10 takes HSE06's band edges.", "formation_energy_from_the_elements_in_mid_gap": {"about": "The guest comes from its element at 0 K, and any atom that it replaces returns to its own, so no compound limits their chemical potentials. The Fermi level is in the middle of HSE06's gap, and each method has its own lowest charge there. The elements have r²SCAN's structures and magnetic orders in each method, but for weak moments and moves worth under 0.05 eV, and any change that r²SCAN found in a larger supercell is added in each. Unless it's noted otherwise, the r²SCAN and rev-vdW-DF2 values are VASP's, shifted by our DFT code's difference from it on single points in r²SCAN. The HSE06 value comes from the same code and supercells as its levels, with no dispersion forces. The rev-vdW-DF2 value comes from single points in VASP on r²SCAN's structures and spins, at each charge within 0.5 eV of the lowest in r²SCAN. HSE06's and rev-vdW-DF2's formation energies haven't been checked against measurements. HSE06's value rests on elemental W, and a hybrid is poorly suited to a metal with partly filled d bands.", "r²SCAN+rVV10": {"program": "VASP, shifted towards our DFT code", "charge": -1, "energy_eV": 2.22}, "HSE06": {"program": "our DFT code", "charge": -1, "energy_eV": 2.69, "by_charge_with_fermi_level_at_valence_band_top_eV": {"0": 3.26, "−1": 3.45, "−2": 4.36, "−3": 5.56}}, "rev-vdW-DF2": {"program": "VASP, shifted towards our DFT code", "charge": -1, "energy_eV": 2.21}, "agreement": {"on_the_sign": "they agree", "spread_eV": 0.48, "spread_as_percent_of_the_mean_size": 20}}, "explaining_quantities": {"about": "These are for the first supercell, and the charges that came out stable, except those whose energy is only an estimate. Each functional relaxes from the last one's structure, and stops once it's predicted to gain under 8 meV more (16 in r²SCAN, after its first step), so distances may be a few hundredths of an Å off its own minimum, or still the last one's. One k-point can split bonds that should be equal, by as much as 6% for a soft centre in a narrow gap, and so a splitting of that size doesn't show a real distortion. A guest's move off its site may be false too. Orbitals are Kohn–Sham ones at the supercell's one k-point, which misses the band edges, and count from that functional's own valence-band top with no correction for the cell's charge, so they aren't transition levels. The nearest atoms needn't all be bonded.", "host_band_edges_on_r²SCAN+rVV10's_structure_with_the_mean_potentials_aligned": {"r²SCAN+rVV10": {"valence_band_top_eV": 0.0, "conduction_band_bottom_eV": 1.12}, "HSE06": {"valence_band_top_eV": -0.2, "conduction_band_bottom_eV": 1.3}}, "host_static_permittivity_in_r²SCAN_principal_values": [6.3, 14.6, 14.6], "r²SCAN+rVV10": {"moments_and_shares": "within VASP's atomic spheres", "nearest_atoms_of_the_replaced_atom_Å": {"Se": [2.52, 2.52, 2.53, 2.53, 2.53, 2.53]}, "by_charge": {"0": {"is_settled": false, "no_atom_moved_in_this_functional": true, "nearest_atoms_Å": {"Se": [2.78, 2.78, 2.79, 2.79, 2.79, 2.79], "W": [3.41, 3.41, 3.44, 3.45, 3.45, 3.46]}, "guest_off_its_site_Å": 0.05, "largest_move_of_a_host_atom_Å": 0.31, "the_cell's_moment_μB": 0, "highest_filled_orbital": {"eV": -0.23, "percent_on_the_guest": 2}, "lowest_empty_orbital": {"eV": 0.18, "percent_on_the_guest": 3}}, "-1": {"is_settled": false, "nearest_atoms_Å": {"Se": [2.77, 2.77, 2.78, 2.78, 2.78, 2.78], "W": [3.38, 3.38, 3.41, 3.41, 3.44, 3.44]}, "guest_off_its_site_Å": 0.02, "largest_move_of_a_host_atom_Å": 0.28, "the_cell's_moment_μB": 1, "moment_on_the_guest_μB": 0.04, "highest_filled_orbital": {"eV": 0.14, "percent_on_the_guest": 4}, "lowest_empty_orbital": {"eV": 0.54, "percent_on_the_guest": 4}}, "-2": {"no_atom_moved_in_this_functional": true, "nearest_atoms_Å": {"Se": [2.77, 2.77, 2.78, 2.78, 2.79, 2.79], "W": [3.4, 3.4, 3.4, 3.4, 3.41, 3.41]}, "guest_off_its_site_Å": 0.02, "largest_move_of_a_host_atom_Å": 0.28, "the_cell's_moment_μB": 2, "moment_on_the_guest_μB": 0.07, "highest_filled_orbital": {"eV": 0.55, "percent_on_the_guest": 5}, "lowest_empty_orbital": {"eV": 0.96, "percent_on_the_guest": 4}}, "-3": {"no_atom_moved_in_this_functional": true, "nearest_atoms_Å": {"Se": [2.77, 2.77, 2.77, 2.77, 2.78, 2.78], "W": [3.37, 3.37, 3.39, 3.39, 3.4, 3.4]}, "guest_off_its_site_Å": 0.01, "largest_move_of_a_host_atom_Å": 0.26, "the_cell's_moment_μB": 1, "moment_on_the_guest_μB": 0.04, "highest_filled_orbital": {"eV": 0.96, "percent_on_the_guest": 4}, "lowest_empty_orbital": {"eV": 1.15, "percent_on_the_guest": 4}}}}, "HSE06": {"moments_and_shares": "Hirshfeld's and Voronoi's, in our DFT code", "nearest_atoms_of_the_replaced_atom_Å": {"Se": [2.52, 2.52, 2.52, 2.52, 2.52, 2.52]}, "by_charge": {"0": {"nearest_atoms_Å": {"Se": [2.78, 2.78, 2.78, 2.79, 2.78, 2.79], "W": [3.42, 3.42, 3.45, 3.46, 3.46, 3.46]}, "guest_off_its_site_Å": 0.04, "largest_move_of_a_host_atom_Å": 0.31, "the_cell's_moment_μB": 0, "highest_filled_orbital": {"eV": -0.28, "percent_on_the_guest": 2}, "lowest_empty_orbital": {"eV": 0.53, "percent_on_the_guest": 5}}, "-1": {"nearest_atoms_Å": {"Se": [2.77, 2.77, 2.78, 2.78, 2.78, 2.78], "W": [3.38, 3.39, 3.4, 3.41, 3.43, 3.43]}, "guest_off_its_site_Å": 0.02, "largest_move_of_a_host_atom_Å": 0.28, "the_cell's_moment_μB": 1, "moment_on_the_guest_μB": 0.06, "highest_filled_orbital": {"eV": 0.08, "percent_on_the_guest": 5}, "lowest_empty_orbital": {"eV": 0.95, "percent_on_the_guest": 5}}, "-2": {"no_atom_moved_in_this_functional": true, "nearest_atoms_Å": {"Se": [2.77, 2.77, 2.78, 2.78, 2.78, 2.78], "W": [3.4, 3.4, 3.4, 3.4, 3.41, 3.41]}, "guest_off_its_site_Å": 0.02, "largest_move_of_a_host_atom_Å": 0.28, "the_cell's_moment_μB": 2, "moment_on_the_guest_μB": 0.12, "highest_filled_orbital": {"eV": 0.56, "percent_on_the_guest": 5}, "lowest_empty_orbital": {"eV": 1.36, "percent_on_the_guest": 5}}, "-3": {"nearest_atoms_Å": {"Se": [2.76, 2.76, 2.76, 2.76, 2.77, 2.77], "W": [3.36, 3.37, 3.39, 3.39, 3.4, 3.41]}, "guest_off_its_site_Å": 0.01, "largest_move_of_a_host_atom_Å": 0.26, "the_cell's_moment_μB": 1, "moment_on_the_guest_μB": 0.06, "highest_filled_orbital": {"eV": 1.0, "percent_on_the_guest": 5}, "lowest_empty_orbital": {"eV": 1.61, "percent_on_the_guest": 5}}}}, "DD-RSH-CAM": {"moments_and_shares": "Hirshfeld's and Voronoi's, in our DFT code", "nearest_atoms_of_the_replaced_atom_Å": {"Se": [2.52, 2.52, 2.52, 2.52, 2.52, 2.52]}, "by_charge": {"0": {"nearest_atoms_Å": {"Se": [2.78, 2.78, 2.79, 2.79, 2.79, 2.79], "W": [3.42, 3.42, 3.45, 3.45, 3.46, 3.46]}, "guest_off_its_site_Å": 0.04, "largest_move_of_a_host_atom_Å": 0.31, "the_cell's_moment_μB": 0, "highest_filled_orbital": {"eV": -0.26, "percent_on_the_guest": 2}, "lowest_empty_orbital": {"eV": 0.55, "percent_on_the_guest": 5}}, "-1": {"nearest_atoms_Å": {"Se": [2.77, 2.77, 2.79, 2.79, 2.79, 2.79], "W": [3.38, 3.38, 3.4, 3.41, 3.43, 3.43]}, "guest_off_its_site_Å": 0.02, "largest_move_of_a_host_atom_Å": 0.29, "the_cell's_moment_μB": 1, "moment_on_the_guest_μB": 0.06, "highest_filled_orbital": {"eV": 0.1, "percent_on_the_guest": 5}, "lowest_empty_orbital": {"eV": 0.95, "percent_on_the_guest": 5}}, "-2": {"no_atom_moved_in_this_functional": true, "nearest_atoms_Å": {"Se": [2.77, 2.77, 2.78, 2.78, 2.78, 2.78], "W": [3.4, 3.4, 3.4, 3.4, 3.41, 3.41]}, "guest_off_its_site_Å": 0.02, "largest_move_of_a_host_atom_Å": 0.28, "the_cell's_moment_μB": 2, "moment_on_the_guest_μB": 0.11, "highest_filled_orbital": {"eV": 0.55, "percent_on_the_guest": 5}, "lowest_empty_orbital": {"eV": 1.36, "percent_on_the_guest": 5}}, "-3": {"nearest_atoms_Å": {"Se": [2.77, 2.77, 2.77, 2.77, 2.78, 2.78], "W": [3.36, 3.37, 3.39, 3.39, 3.4, 3.4]}, "guest_off_its_site_Å": 0.01, "largest_move_of_a_host_atom_Å": 0.26, "the_cell's_moment_μB": 1, "moment_on_the_guest_μB": 0.06, "highest_filled_orbital": {"eV": 0.98, "percent_on_the_guest": 5}, "lowest_empty_orbital": {"eV": 1.58, "percent_on_the_guest": 5}}}}}, "structure": {"host": {"relaxed_in": "r²SCAN+rVV10", "relaxed_by": "our DFT code", "cell": {"a": 3.3, "c": 13.151}, "sites": [["W", "2c", "1/3", "2/3", 0.25], ["Se", "4f", "1/3", "2/3", 0.6234]], "starting_structure": "a measured one from the Crystallography Open Database"}, "defect_in_r²SCAN+rVV10": {"supercell_vectors_Å": [[9.9, 0.0, 0.0], [4.95, 8.574, 0.0], [0.0, 0.0, 13.151]], "the_16_nearest_atoms_from_the_guest_by_charge_Å": {"0, not settled": [["Se", -1.88, -1.09, -1.73], ["Se", -1.88, -1.09, 1.73], ["Se", 1.86, -1.13, 1.75], ["Se", -0.04, 2.17, -1.75], ["Se", 1.86, -1.13, -1.75], ["Se", -0.04, 2.17, 1.76], ["W", 1.59, 3.02, 0.0], ["W", 3.41, -0.15, 0.0], ["W", -1.7, 3.0, 0.01], ["W", 1.74, -2.98, 0.0], ["W", -3.45, -0.1, 0.0], ["W", -1.8, -2.95, 0.0], ["Se", 3.19, 1.84, -1.6], ["Se", 3.19, 1.84, 1.6], ["Se", -3.3, 1.87, -1.62], ["Se", -3.3, 1.87, 1.62]], "-1, not settled": [["Se", -1.87, -1.08, -1.74], ["Se", -1.86, -1.08, 1.75], ["Se", 1.85, -1.1, 1.76], ["Se", 1.85, -1.1, -1.76], ["Se", -0.03, 2.16, -1.75], ["Se", -0.03, 2.15, 1.76], ["W", 3.38, -0.09, 0.0], ["W", 1.61, 2.97, 0.0], ["W", -3.41, -0.07, 0.0], ["W", -1.76, -2.92, 0.0], ["W", 1.76, -2.96, 0.0], ["W", -1.68, 3.01, 0.0], ["Se", 3.26, 1.88, -1.62], ["Se", 3.26, 1.88, 1.62], ["Se", -3.28, 1.89, -1.63], ["Se", -0.01, -3.79, 1.63]], "-2": [["Se", -1.85, -1.07, -1.76], ["Se", -1.85, -1.07, 1.76], ["Se", 1.86, -1.09, 1.77], ["Se", 1.85, -1.09, -1.77], ["Se", -0.01, 2.16, -1.76], ["Se", -0.01, 2.15, 1.77], ["W", 1.61, 2.99, 0.0], ["W", 3.39, -0.11, 0.0], ["W", -1.67, 2.97, 0.0], ["W", 1.73, -2.93, 0.0], ["W", -1.76, -2.93, 0.0], ["W", -3.41, -0.07, 0.0], ["Se", 3.25, 1.87, -1.61], ["Se", 3.25, 1.87, 1.61], ["Se", -3.29, 1.89, -1.62], ["Se", -3.29, 1.89, 1.63]], "-3": [["Se", -1.85, -1.06, 1.76], ["Se", -1.85, -1.06, -1.76], ["Se", 1.84, -1.07, -1.78], ["Se", 1.84, -1.07, 1.77], ["Se", -0.01, 2.14, 1.77], ["Se", -0.01, 2.14, -1.77], ["W", 3.37, -0.06, 0.0], ["W", 1.63, 2.95, 0.0], ["W", -1.74, -2.91, 0.0], ["W", 1.74, -2.92, 0.0], ["W", -3.4, -0.05, 0.0], ["W", -1.65, 2.97, 0.0], ["Se", 0.0, -3.79, -1.63], ["Se", 3.28, 1.9, 1.62], ["Se", 3.28, 1.9, -1.62], ["Se", -3.28, 1.9, 1.63]]}}}, "notes": {"on all the methods": ["Charges from 0 to −4 were calculated, in a supercell of 54 atoms whose images lie 9.9 Å apart. There, at one mean-value k-point, away from Γ, VASP relaxed 42 defect structures with PBEsol, and then, with r²SCAN+rVV10, the best at each charge that the defect held. A relaxation stops, often at its first step in the second functional, once it is predicted to gain under 4 meV more in the first or 8 meV in the second (16 after its first step), and that gain is counted. One that runs out of steps may have up to 50 meV left. The size correction (after Kumagai and Oba) uses a static permittivity of 6.4 to 14.6 by axis. That correction takes the crystal as uniform, and served for the search's comparisons of sites, structures and spins in PBEsol and r²SCAN+rVV10, and for relaxation energies. For the formation energies and levels it was then replaced, in each functional and supercell, by a like correction for a Gaussian charge in a stack of dielectric slabs, one for each layer, with 0.7 Å of vacuum between them and the same overall permittivities. That includes a dipole across the nearest gap between layers, whose size was matched to the far atoms' potentials. None of the tests against measurements used the slabs. Of the structures in PBEsol, 20 began from random distortions, at charges of 0, −1, −2, −3 and −4. Where PBEsol left other forms near the best there, the lowest few were relaxed in r²SCAN+rVV10 too. That stage found no clearly lower state that is counted.", "This Sr has no valence electron left to give once the defect's charge is −2, so at 0 the further holes are on the host's atoms.", "At a charge of −1 the larger supercell changed the energy by far more than is usual, so the two cells may have relaxed to different structures, and the energies and levels there are less sure.", "Only the nearest neighbours are listed, so longer bonds may be left out.", "Every value leaves out spin–orbit coupling, which in r²SCAN+rVV10 narrows the host's gap by 0.08 eV (7%).", "The host was relaxed with its symmetry kept. On a coarser k-mesh that both codes took, VASP's gap with the supercell's PAW files differs from our DFT code's in HSE06 by +0.019 eV (+1.3%), and in DD-RSH-CAM by +0.040 eV (+2.7%).", "DD-RSH-CAM's share of exact exchange comes from the electronic permittivity in r²SCAN, and wasn't made self-consistent. Fitted to the screening in the random-phase approximation on r²SCAN's bands, its inverse range is 1.36 Å⁻¹.", "The search can still miss a lower structure. In 91 settled defects of a random sample, twelve further random starting structures at each charge that they held lowered the least energy at some Fermi level by over 0.1 eV in 11, in r²SCAN's first supercell. The median of those falls was 0.4 eV (17% of the gap), and the largest 1.9 eV. Counting unstable charges too, 27 of 424 states fell by over 0.1 eV. This record's values include no such further random structures.", "To scale any error here, 0.1 eV is 6.7% of this crystal's gap in HSE06. The tests and other runs of ours that the methods' notes cite mostly used earlier builds of the programs."], "on r²SCAN+rVV10": ["Aligned by the mean electrostatic potential, HSE06's valence-band top lies 0.20 eV below r²SCAN+rVV10's, and its conduction-band bottom 0.18 eV above r²SCAN+rVV10's, whose gap is 1.12 eV with the supercell's settings. Unless it is said below, a deep level stays put while those edges move, so its depth changes by that edge's shift.", "With r²SCAN+rVV10, VASP also relaxed the states that are stable or nearly so in a larger supercell, of 114 atoms whose images lie 14.4 Å apart, and corrected them likewise. That changed their energies by −0.40 eV at 0, −0.54 eV at −1, −0.45 eV at −2, −0.58 eV at −3 and −0.62 eV at −4. In that cell they and the perfect crystal were last relaxed with four k-points in place of one, which by itself changed their energies by up to 0.04 eV. The results include those changes, while the structures and the relaxation that follows a capture are the first cell's. Any other charge takes the change of the nearest one that was repeated. Counting from the valence-band top, the first cell alone gave (0/−1) at 0.43 eV; (−1/−2) at 0.85 eV; (−2/−3) at 1.37 eV. A still larger cell might move (0/−1), (−2/−3) and the formation energy by up to as much again, either way.", "At a charge of −2, with two unpaired electrons and 81% of the atoms' spin on six W, it has 6 Se at 2.78 Å, where W had 6 Se at 2.53 Å. At a charge of −1, with one unpaired electron and 89% of the atoms' spin on six W, it has 6 Se at 2.78 Å and 2 W at 3.38 Å, where W had 6 Se at 2.53 Å and 2 W at 3.30 Å. At a charge of −3, with one unpaired electron and 79% of the atoms' spin on four W, it has 6 Se at 2.77 Å and 2 W at 3.37 Å, where W had 6 Se at 2.53 Å and 2 W at 3.30 Å. At a charge of 0, it has 6 Se at 2.79 Å, where W had 6 Se at 2.53 Å.", "At a charge of −2 the defect can capture a hole from the valence-band top, which frees 0.95 eV. The atoms then move, by 1.2 amu^½ Å in mass-weighted distance, and give 0.02 eV to phonons, so the emission peaks at 0.92 eV. They relax too little within the cell for the phonons' energy to be told from noise, but by a classical estimate the band is 0.08 eV wide at half its height at 300 K. As it came, that energy is 19 meV, for a Huang–Rhys factor of 1.3, which is only for information. The two states' parabolas cross 8.7 eV up, which is the classical barrier to capture without light. Any error in HSE06's gap passes into these energies. With so little relaxation the barrier can't be told from noise either. In our tests of an earlier version of this method in GaN, emission peaks were 0.15 to 0.9 eV too low, or 4 to 26% of its gap. This capture's relaxation rests on one k-point in the first supercell, and has no usable check on more. ", "Each layer's mean position in its plane was held, since in a supercell one defect can make whole layers slide, as it couldn't in a large crystal. The spin isn't settled, since in the first supercell, with two unpaired electrons the charge of 0 lies only about 0.14 eV higher than with none; and with three unpaired electrons the charge of −1 lies only about 0.11 eV higher than with one. No run was made at a positive charge, since the search stops where PBEsol shows no level of the defect's own for more holes, so such a state isn't ruled out. That near the conduction-band bottom, and at so high a charge, (−2/−3) may not lie in the gap at all, given the error of the correction for the cell's size.", "These further numbers aren't settled. At a charge of −3 the search for a trapped hole found one that is bound by 0.23 eV, but only 19% of it lies on its leading atom. The distortion that traps the hole costs 1.10 eV, so that its light would peak at 0.17 eV.", "The size correction reaches 1.5 eV in the first supercell, so the energy at a charge of −4 is less sure.", "The chemical potentials rest on energies at 0 K in r²SCAN+rVV10, by our DFT code, of the elements, the host and any competing phases, each relaxed within its symmetry and searched for lower magnetic states in small cells. Those phases were picked from lists of known and predicted crystals by earlier calculations and learned potentials' estimates, so one may have been missed. Unmeasured cells that seem to be only the host with a little of the guest weren't counted."], "on HSE06": ["Our DFT code then relaxed the perfect cell and seven of the defect's structures in HSE06, on the same lattice but without dispersion forces. The perfect cell's atoms moved by up to 0.01 Å, which gained 0.03 eV, and the defect's structures were given the same moves beforehand. The valence-band top and the gap of 1.51 eV are HSE06's by our DFT code for the crystal's own cell, whose atoms were relaxed likewise, but on a k-mesh and with its symmetry kept. That widened the gap by 0.01 eV.", "At each structure's end our DFT code searched for a lower electronic state, with the net spin free. The atoms were held in that search, so it can miss a state that is lower only once they have moved. For the states that count it found none more than 0.03 eV lower.", "With r²SCAN+rVV10, VASP also relaxed the states that are stable or nearly so in a larger supercell, of 114 atoms whose images lie 14.4 Å apart, and corrected them likewise. That changed their energies by −0.40 eV at 0, −0.54 eV at −1, −0.45 eV at −2, −0.58 eV at −3 and −0.62 eV at −4. In that cell they and the perfect crystal were last relaxed with four k-points in place of one, which by itself changed their energies by up to 0.04 eV. HSE06 wasn't run in that cell, and its energies at those charges are given the same changes. A still larger cell might move a level by up to as much again, either way. Any other charge takes the change of the nearest one that was repeated.", "As the Fermi level rises through the gap, the defect's charge goes from 0 to −1, then −2, then −3. (0/−1) lies 0.19 eV above the valence-band top and 1.32 eV below the conduction-band bottom. (−1/−2) lies 0.91 eV above the valence-band top and 0.60 eV below the conduction-band bottom. (−2/−3) lies 1.19 eV above the valence-band top and 0.32 eV below the conduction-band bottom. No positive state was found to be stable in the gap.", "Counting from the valence-band top, the study from r²SCAN+rVV10's energies, in HSE06's gap of 1.50 eV on r²SCAN's structure, has (0/−1) at 0.28 eV; (−1/−2) at 0.95 eV; (−2/−3) at 1.24 eV.", "At a charge of −2, with two unpaired electrons and 70% of the atoms' spin on six W, it has 6 Se at 2.77 Å, where W had 6 Se at 2.52 Å. At a charge of −1, with one unpaired electron and 84% of the atoms' spin on six W, it has 6 Se at 2.78 Å, where W had 6 Se at 2.52 Å. At a charge of −3, with one unpaired electron and 62% of the atoms' spin on three W, it has 6 Se at 2.77 Å and 2 W at 3.36 Å, where W had 6 Se at 2.52 Å and 2 W at 3.30 Å. At a charge of 0, it has 6 Se at 2.78 Å, where W had 6 Se at 2.52 Å.", "The defect's own relaxation in HSE06 gained 0.01 eV at 0, 0.01 eV at −1, 0.00 eV at −2, 0.01 eV at −3 and 0.01 eV at −4.", "At a charge of −2 the defect can capture a hole from the valence-band top, which frees 0.91 eV. The atoms then move, by 1.1 amu^½ Å in mass-weighted distance, and give 0.03 eV to phonons, so the emission peaks at 0.89 eV. They relax too little within the cell for the phonons' energy to be told from noise, but by a classical estimate the band is 0.09 eV wide at half its height at 300 K. As it came, that energy is 21 meV, for a Huang–Rhys factor of 1.2, which is only for information. The two states' parabolas cross 7.8 eV up, which is the classical barrier to capture without light. Any error in HSE06's gap passes into these energies. With so little relaxation the barrier can't be told from noise either. This hybrid's light, as it's calculated here, wasn't checked against measurement. This capture's relaxation rests on one k-point in the first supercell, and has no usable check on more. ", "Each layer's mean position in its plane was held, since in a supercell one defect can make whole layers slide, as it couldn't in a large crystal. No run was made at a positive charge, since the search stops where PBEsol shows no level of the defect's own for more holes, so such a state isn't ruled out."], "on DD-RSH-CAM": ["Our DFT code then relaxed the perfect cell and seven of the defect's structures in DD-RSH-CAM, on the same lattice but without dispersion forces. The perfect cell's atoms moved by up to 0.01 Å, which gained 0.02 eV, and the defect's structures were given the same moves beforehand. The valence-band top and the gap of 1.51 eV are DD-RSH-CAM's by our DFT code for the crystal's own cell, whose atoms were relaxed likewise, but on a k-mesh and with its symmetry kept. That widened the gap by 0.01 eV. DD-RSH-CAM's share of exact exchange falls from 100% at short range to 8% at long range, which is the inverse of the crystal's electronic permittivity, and is half way between at 0.4 Å. Where a band edge is made of d levels whose shell isn't full, DD-RSH-CAM's gap can be far too wide: by 1 to 3 eV in the monoxides from MnO to NiO (Liu et al., 2020, J. Phys.: Condens. Matter 32, 015502). In our tests it is 0.7 eV too wide in TiO₂, whose shell is empty, and in LiCoO₂, whose cobalt has no moment, it is 6.5 eV where HSE06 gives 4.2.", "At each structure's end our DFT code searched for a lower electronic state, with the net spin free. The atoms were held in that search, so it can miss a state that is lower only once they have moved. For the states that count it found none more than 0.03 eV lower.", "With r²SCAN+rVV10, VASP also relaxed the states that are stable or nearly so in a larger supercell, of 114 atoms whose images lie 14.4 Å apart, and corrected them likewise. That changed their energies by −0.40 eV at 0, −0.54 eV at −1, −0.45 eV at −2, −0.58 eV at −3 and −0.62 eV at −4. In that cell they and the perfect crystal were last relaxed with four k-points in place of one, which by itself changed their energies by up to 0.04 eV. DD-RSH-CAM wasn't run in that cell, and its energies at those charges are given the same changes. A still larger cell might move a level by up to as much again, either way. Any other charge takes the change of the nearest one that was repeated.", "As the Fermi level rises through the gap, the defect's charge goes from 0 to −1, then −2, then −3. (0/−1) lies 0.22 eV above the valence-band top and 1.29 eV below the conduction-band bottom. (−1/−2) lies 0.92 eV above the valence-band top and 0.59 eV below the conduction-band bottom. (−2/−3) lies 1.22 eV above the valence-band top and 0.29 eV below the conduction-band bottom. No positive state was found to be stable in the gap.", "Counting from the valence-band top, the study from r²SCAN+rVV10's energies, in HSE06's gap of 1.5 eV, has (0/−1) at 0.28 eV; (−1/−2) at 0.95 eV; (−2/−3) at 1.24 eV. That puts (0/−1) 1.23 eV, (−1/−2) 0.56 eV and (−2/−3) 0.27 eV below HSE06's conduction-band bottom.", "At a charge of −2, with two unpaired electrons and 71% of the atoms' spin on six W, it has 6 Se at 2.77 Å, where W had 6 Se at 2.52 Å. At a charge of −1, with one unpaired electron and 84% of the atoms' spin on six W, it has 6 Se at 2.78 Å and 1 W at 3.38 Å, where W had 6 Se at 2.52 Å and 1 W at 3.30 Å. At a charge of −3, with one unpaired electron and 62% of the atoms' spin on three W, it has 6 Se at 2.77 Å and 2 W at 3.36 Å, where W had 6 Se at 2.52 Å and 2 W at 3.30 Å. At a charge of 0, it has 6 Se at 2.79 Å, where W had 6 Se at 2.52 Å.", "The defect's own relaxation in DD-RSH-CAM gained 0.00 eV at 0, 0.01 eV at −1, 0.00 eV at −2, 0.01 eV at −3 and 0.01 eV at −4.", "At a charge of −2 the defect can capture a hole from the valence-band top, which frees 0.92 eV. The atoms then move, by 1.1 amu^½ Å in mass-weighted distance, and give 0.02 eV to phonons, so the emission peaks at 0.90 eV. They relax too little within the cell for the phonons' energy to be told from noise, but by a classical estimate the band is 0.08 eV wide at half its height at 300 K. As it came, that energy is 20 meV, for a Huang–Rhys factor of 1.2, which is only for information. The two states' parabolas cross 8.7 eV up, which is the classical barrier to capture without light. Any error in DD-RSH-CAM's gap passes into these energies. With so little relaxation the barrier can't be told from noise either. This hybrid's light, as it's calculated here, wasn't checked against measurement. This capture's relaxation rests on one k-point in the first supercell, and has no usable check on more. ", "Each layer's mean position in its plane was held, since in a supercell one defect can make whole layers slide, as it couldn't in a large crystal. No run was made at a positive charge, since the search stops where PBEsol shows no level of the defect's own for more holes, so such a state isn't ruled out. That near the conduction-band bottom, and at so high a charge, (−2/−3) may not lie in the gap at all, given the error of the correction for the cell's size."]}, "run_times": ["HSE06 single point, with a search for lower states, in our DFT code, 2 runs (54 atoms): 301 to 1,596 s each on 8 vCPUs (AMD EPYC, Intel Xeon).", "HSE06 relaxation, with a search for lower states, in our DFT code, 8 runs (54 atoms): 198 to 2,018 s each on 8 vCPUs (AMD EPYC, Intel Xeon).", "HSE06 band edges of the host in our DFT code (6 atoms): 7 s on 16 vCPUs (AMD EPYC).", "HSE06 relaxation of the host's own cell in our DFT code (6 atoms): 26 s on 8 vCPUs (Intel Xeon).", "HSE06 band edges of the host in our DFT code (6 atoms): 41 s on 8 vCPUs (Intel Xeon).", "DD-RSH-CAM single point, with a search for lower states, in our DFT code, 2 runs (54 atoms): 548 to 1,802 s each on 8 vCPUs (AMD EPYC, Intel Xeon).", "DD-RSH-CAM relaxation, with a search for lower states, in our DFT code, 8 runs (54 atoms): 205 to 2,719 s each on 8 vCPUs (AMD EPYC, Intel Xeon).", "DD-RSH-CAM band edges of the host in our DFT code (6 atoms): 7 s on 16 vCPUs (AMD EPYC).", "DD-RSH-CAM relaxation of the host's own cell in our DFT code (6 atoms): 17 s on 8 vCPUs (Intel Xeon).", "DD-RSH-CAM band edges of the host in our DFT code (6 atoms): 17 s on 8 vCPUs (AMD EPYC).", "HSE06 single point of a reference in our DFT code, 2 runs (1 atoms): 14 to 19 s each on 8 vCPUs (AMD EPYC, Intel Xeon).", "r²SCAN+rVV10 single point, with a search for lower states, in our DFT code, 5 runs (54 atoms): 93 to 380 s each on 8 vCPUs (AMD EPYC, Intel Xeon).", "r²SCAN+rVV10 single point of a reference in our DFT code, 2 runs (1 atoms): 3 to 8 s each on 8 vCPUs (AMD EPYC, Intel Xeon).", "G₀W₀ of the host in our DFT code (6 atoms): 12 s on 16 vCPUs (AMD EPYC).", "G₀W₀ of a doped supercell in our DFT code (54 atoms): 65 s on 16 vCPUs (AMD EPYC)."]}